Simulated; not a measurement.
{"formula": "SrPd6In6", "space_group": "Immm", "property": "plasma frequency and Fermi velocity", "method": {"name": "r²SCAN", "program": "The DFT code and BoltzTraP2 26.3.1", "known_error": "In our tests on 28 metals, its plasma frequencies missed the measured ones by 13% in the median and were mostly too high, most of all in the magnets Fe and FeSn, at 1.7 and 2.6 times the measured."}, "notes": ["BoltzTraP2 interpolated the bands from 8092 irreducible k-points. The sums over the Fermi surface are at 300 K, without spin–orbit coupling. The plasma frequency is Drude's, unscreened. All electrons are taken to have one mean free path λ, which isn't calculated. Correlations that make electrons heavier are left out."], "structure": {"cell": {"a": 5.64, "b": 9.163, "c": 9.779}, "sites": [["Sr", "2a", 0, 0, 0], ["Pd", "4h", 0, 0.2609, 0.5], ["Pd", "8k", 0.25, 0.25, 0.25], ["In", "4g", 0, 0.3412, 0], ["In", "4i", 0, 0, 0.3439], ["In", "4j", 0.5, 0, 0.1818]], "relaxed_in": "r²SCAN", "starting_structure": "a calculated one from the Alexandria database"}, "values": {"plasma_frequency_eV": 4.19, "rms_fermi_velocity_1e5_m_per_s": 4.83, "resistivity_times_mean_free_path_1e-16_ohm_m2": 15.6, "lowest_plasma_frequency_eV": 3.21, "highest_plasma_frequency_eV": 5.48, "resistivity_times_mean_free_path_along_best_axis_1e-16_ohm_m2": 10.5, "resistivity_times_mean_free_path_along_worst_axis_1e-16_ohm_m2": 22.0}, "ground_state": {"method": "r²SCAN", "program": "dft", "energy_above_hull_meV_per_atom": 50, "magnetic_order": "none"}, "notes_on_the_results": {"notes": ["The plasma frequency is 5.48 eV along b, 3.50 along a and 3.21 along c, with a root mean square of 4.19. On their own k-mesh, these sums have 0.56 states per eV and atom at the Fermi level.", "The resistivity times λ is 10.5 × 10⁻¹⁶ Ω m² along b, 19.5 along a and 22.0 along c, with a harmonic mean of 15.6."]}, "run_times": {"this_property": ["r²SCAN single point with band energies, 20 runs (13 atoms, 180 k-points): from 10 s (bands at 59 k-points) to 53 s (bands at 1,012 k-points) on 16 vCPUs (AMD EPYC), summing to 13 min.", "BoltzTraP2, band interpolation and Boltzmann transport, 5 runs (13 atoms, 6 bands): from 5 s (59 irreducible k-points) to 64 s (2,702 irreducible k-points) on 4 vCPUs (AMD EPYC), summing to 98 s.", "BoltzTraP2, band interpolation and Boltzmann transport (13 atoms, 6 bands, 8,092 irreducible k-points): 3.7 min on 32 vCPUs (AMD EPYC).", "Together these used 5.5 vCPU-hours."]}}